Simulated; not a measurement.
{"formula": "Bi(HSO4)3", "space_group": "P6_3", "property": "electric field gradients and quadrupole couplings", "method": {"name": "r²SCAN", "program": "dft", "known_error": "In our tests on 74 crystals, 83 quadrupole couplings of various elements lay typically 10% from the measured ones, and within 25% four times in five, though small ones can be far off."}, "notes": ["The gradients are for atoms at rest. Vzz is the tensor's principal value of largest size. A coupling is the size of eQVzz/h, for the isotope's tabulated quadrupole moment Q (Stone, IAEA, INDC(NDS)-0833, 2021, and for Bi arXiv:2503.19488). A site's number counts its element's sites in the structure's order. The gradients are calculated with harder PAW data than usual, which can change the gradients at elements other than Bi by about a tenth.", "Spin–orbit coupling is left out, which can move the gradients at and beside Bi. In our tests it moved some heavy elements' by next to nothing, and Bi's in Bi₂Se₃ by over half.", "Our tests had no ²H. Where water or a CH₃, NH₃ or NH₄ group turns, a measured coupling is an average, and can be far smaller.", "The remaining notes are on the crystal's structure and ground state.", "With spin–orbit coupling a gap in r²SCAN is usually too narrow, so it needn't be nearer the real one than the gap without."], "caution": "Some of these results are doubtful; see the notes after them.", "structure": {"cell": {"a": 9.369, "c": 5.855}, "sites": [["Bi", "2b", "1/3", "2/3", 0.005], ["H", "6c", 0.0893, 0.2577, 0.1782], ["S", "6c", 0.0924, 0.6984, 0.5435], ["O", "6c", -0.0024, 0.2002, 0.0681], ["O", "6c", 0.0282, 0.4759, 0.044], ["O", "6c", 0.1834, 0.7596, 0.3301], ["O", "6c", 0.2063, 0.7469, 0.7386]], "relaxed_in": "r²SCAN", "starting_structure": "a guess, made by putting other elements into another crystal's structure, and relaxing or resizing it with learned potentials"}, "values": {"sites": {"Bi": {"Vzz_1e21_V_per_m2": -15.7, "asymmetry": 0.0, "Vzz_axis": "along c", "isotope": "209Bi", "quadrupole_coupling_size_MHz": 161, "highest_NQR_line_MHz": 26.8}, "H": {"Vzz_1e21_V_per_m2": 3.07, "asymmetry": 0.15, "isotope": "2H", "quadrupole_coupling_size_MHz": 0.212, "highest_NQR_line_MHz": 0.167}, "S": {"Vzz_1e21_V_per_m2": 4.44, "asymmetry": 0.5, "isotope": "33S", "quadrupole_coupling_size_MHz": 7.46, "highest_NQR_line_MHz": 3.88}, "O1": {"Vzz_1e21_V_per_m2": 15.0, "asymmetry": 0.95, "isotope": "17O", "quadrupole_coupling_size_MHz": 9.29, "highest_NQR_line_MHz": 2.48}, "O2": {"Vzz_1e21_V_per_m2": 13.6, "asymmetry": 0.26, "isotope": "17O", "quadrupole_coupling_size_MHz": 8.41, "highest_NQR_line_MHz": 2.49}, "O3": {"Vzz_1e21_V_per_m2": 13.3, "asymmetry": 0.33, "isotope": "17O", "quadrupole_coupling_size_MHz": 8.26, "highest_NQR_line_MHz": 2.43}, "O4": {"Vzz_1e21_V_per_m2": 14.8, "asymmetry": 0.16, "isotope": "17O", "quadrupole_coupling_size_MHz": 9.15, "highest_NQR_line_MHz": 2.73}}}, "ground_state": {"method": "r²SCAN", "program": "dft", "energy_above_hull_meV_per_atom": 0, "magnetic_order": "none"}, "notes_on_the_results": {"notes": ["By Löwdin's projections, Bi's p orbital along the axis of Vzz holds 0.47 electrons, and the two across it 0.42 each on average. These counts move charge from anions to cations, so they compare only between sites with like neighbours, and to about 0.03 electron. In our tests an imbalance of under 0.2 electron followed the gradient poorly.", "Where the asymmetry is near 1, Vzz's sign and axis say little.", "The remaining notes are on the crystal's structure and ground state.", "Without spin–orbit coupling, a wide gap in r²SCAN of an oxide of Bi is typically within about 10% of the measured edge of absorption."]}, "run_times": {"this_property": ["r²SCAN single point with electric field gradients (38 atoms, 112 k-points, 800 eV cutoff): 35 s on 16 vCPUs (Intel Xeon).", "r²SCAN single point (38 atoms, 112 k-points): 16 s on 16 vCPUs (Intel Xeon).", "Together these used 14 vCPU-minutes."]}}